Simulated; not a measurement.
{"formula": "Gd3NiAlS7", "space_group": "P6_3", "property": "magnetic ground state among collinear orders", "method": {"name": "r²SCAN", "program": "dft", "known_error": "On insulators without a U in our tests, it told rightly whether a magnet has a net moment or is an antiferromagnet in 124 of 135, missed measured ordered moments by 0.4 μB on average, and gave an order to 9 of 22 that really have none. Its competing phases and elements may have used one too. Put on one zero, their energies agreed within 0.13 meV per atom in nine of ten, but about one magnetic run in fifty ended in another state."}, "notes": ["The moments are spins alone, and a site's is that within a sphere whose radius is about 0.4 of its atom's shortest bond."], "caution": "Some of these results are doubtful; see the notes after them.", "structure": {"cell": {"a": 9.657, "c": 6.162}, "sites": [["Gd", "6c", 0.1553, 0.3765, 0], ["Ni", "2a", 0, 0, 0.3317], ["Al", "2b", "1/3", "2/3", 0.4248], ["S", "2b", "1/3", "2/3", 0.7862], ["S", "6c", 0.0912, 0.5686, 0.274], ["S", "6c", 0.0988, 0.2296, 0.5916]], "relaxed_in": "r²SCAN", "starting_structure": "a calculated one from the Open Quantum Materials Database"}, "values": {"magnetic_order": "antiferromagnetic", "kind_of_order_is_decided_in_this_method": true, "net_moment_μB_per_formula_unit": 0.0, "site_moments_μB": {"Gd": [6.98, -6.98], "Ni": [1.36, -1.36]}, "list_of_orders": [{"order": "the ground state's order (spins opposed in all of the Ni–Ni pairs at 3.09 Å, 2/3 of the Gd–Gd pairs at 4.23 Å and all at 4.42 Å)", "energy_meV_per_magnetic_atom": -13.7}, {"order": "spins opposed in all of the Ni–Ni pairs at 3.09 Å, none of the Gd–Gd pairs at 4.23 Å and all at 4.42 Å", "energy_meV_per_magnetic_atom": -12.8}, {"order": "spins opposed in all of the Ni–Ni pairs at 3.09 Å, 1/3 of the Gd–Gd pairs at 4.23 Å and 2/3 at 4.42 Å", "energy_meV_per_magnetic_atom": -11.6}, {"order": "Gd opposed to Ni", "energy_meV_per_magnetic_atom": -1.9}, {"order": "parallel spins", "energy_meV_per_magnetic_atom": 0}]}, "ground_state": {"method": "r²SCAN", "program": "dft", "energy_above_hull_meV_per_atom": 0}, "notes_on_the_results": {"notes": ["By their coarse meshes of k-points, the list's energies can be several meV off.", "Ni spins are opposed in all of the Ni–Ni pairs at 3.08 Å. Gd spins are opposed in 2/3 of the Gd–Gd pairs at 4.24 Å and in all at 4.42 Å.", "This is the lowest state found from 31 collinear starts. The list's distances and energies, per Gd or Ni atom, are from rougher runs with fewer k-points, on the structure relaxed from parallel spins. With the two compared states relaxed and with the full k-points, this state lies 13.9 meV per Gd or Ni atom below parallel spins. The list leaves out further states, from −10.6 up.", "Without a U, the gap in r²SCAN of a compound with moments on an open d shell can be several times too narrow."]}}